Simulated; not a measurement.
{"material": "amorphous In₆₈Sn₂₃Si₉ oxide", "family": "amorphous oxide semiconductors", "design": {"base": "In", "second": "Sn", "second_percent": 23, "third": "Si", "third_percent": 9, "fourth": null, "fourth_percent": 0}, "nominal_atomic_percent": {"In": 25.56, "O": 62.41, "Si": 3.38, "Sn": 8.65}, "method": "One cell of this glass, which learned potentials quenched from the melt and DFT then relaxed. One cell's values scatter about the glass's. Springs kept the hot anions from pairing. So fast a quench leaves more disorder than a real glass has, and the composition may really crystallise or unmix. VASP then calculated the cells in r²SCAN+rVV10 at one k-point, without spin. A cell counts as relaxed if no force is over 0.15 eV/Å. A learned potential proposes how the ions follow a strain or a field, and directions in which it slides are pinned. That can leave one cell's modulus a fifth too high. The moduli are Voigt's averages, an upper bound. Neighbours are counted within 1.32 times the cation's usual distance to its three nearest anions, and their means are over the cations. The mean bond length averages each kind of bond's median. The formation energy is from the elements' crystals and molecules, whose runs had their own cutoff and k-meshes, with no correction. The electrons' responses are plain r²SCAN's. ε∞ is from our DFT code, by perturbation theory on a 3×3×3 mesh, with the cells as VASP had relaxed them. The ions' part of κ is VASP's, with Born charges from a finite field at one k-point. The spectrum is VASP's, of independent electrons on a 3×3×3 mesh, with the empty bands raised by HSE06's shift. Tauc's line is fitted where α is 30,000 to 200,000 per cm, and no gap is given where it ends well below the cells' lowest transitions. The index is at 633 nm, from our DFT code's ε∞, with that spectrum's dispersion.", "check_against_measurements": {"summary": "Against measurements on dense films and bulk glasses of oxides and oxynitrides, this method's mean error, and its root-mean-square error in a change, were: density 1% low and 5% (45 cases); Young's modulus 18% low and 21% (29 cases); index 1% high and 3% (34 cases); dielectric constant κ 3% low and 37% (76 cases); Tauc gap 13% low and 23% (31 cases, and 1 with no value). Over amorphous materials of all sorts, they were 1% high and 2% for 50 bond lengths, and 1% high and 13% for 53 coordination numbers. No formation energy or thermal conductivity was compared. Those cases had ε∞ from VASP's finite field at one k-point, so the index and κ with our DFT code's ε∞ haven't been compared with measurements.", "properties": {"density": {"bar": "met", "least_change_taken_as_resolved": "12%"}, "Young's modulus": {"bar": "missed, with an error in a change of 21% (23% among films), against a bar of 11% and 64% for predicting no change", "least_change_taken_as_resolved": "26%"}, "refractive index": {"bar": "missed, with an error in a change of 4.1% among films, against a bar of 3.5% and 19% for predicting no change", "least_change_taken_as_resolved": "7%"}, "dielectric constant κ": {"bar": "missed, with an error in a change of 37% (45% among films), against a bar of 15% and 90% for predicting no change", "least_change_taken_as_resolved": "57%"}, "mean bond length": {"bar": "missed, with an error in a change of 2.7% among films, against a bar of 2% and 22% for predicting no change", "least_change_taken_as_resolved": "4%"}, "mean coordination number": {"bar": "missed, with an error in a change of 13% (15% among films), against a bar of 10% and 69% for predicting no change", "least_change_taken_as_resolved": "17%"}}}, "atoms_in_the_cell": {"In": 26, "O": 63, "Si": 3, "Sn": 9}, "density_g_per_cm3": 6.472, "youngs_modulus_gpa": 122.606, "mean_coordination": 5.579, "mean_bond_length_angstrom": 2.105, "formation_energy_ev_per_atom": -1.889, "static_dielectric_constant": 14.24, "refractive_index": 2.106, "bulk_modulus_gpa": 108.884, "shear_modulus_gpa": 46.713, "electronic_dielectric_constant": 4.213, "hse06_gap_between_levels_at_gamma_ev": 2.443, "failures": [], "structure_from_the_learned_potential": {"cubic_cell_side_angstrom": 10.98, "positions_angstrom": {"In": [[4.229, 1.845, 8.279], [3.766, 2.957, 4.955], [0.052, 6.992, 9.32], [7.133, 3.506, 2.488], [6.321, 10.034, 6.796], [1.437, 7.663, 4.283], [8.362, 8.983, 0.674], [0.858, 8.884, 1.417], [6.95, 0.132, 10.31], [0.984, 1.966, 7.086], [2.926, 10.706, 6.135], [10.03, 1.0, 0.922], [1.918, 0.893, 3.198], [10.116, 3.008, 3.996], [5.728, 0.716, 3.935], [4.377, 2.575, 0.85], [6.406, 6.151, 0.802], [1.406, 4.916, 6.593], [9.65, 4.433, 8.094], [2.671, 6.498, 0.428], [6.896, 3.456, 9.735], [8.884, 6.755, 2.924], [1.636, 9.977, 9.523], [7.436, 6.846, 8.646], [4.519, 5.204, 8.496], [10.463, 10.631, 4.553]], "O": [[2.22, 0.515, 8.115], [10.807, 4.507, 2.62], [10.872, 3.494, 5.98], [8.202, 3.954, 4.314], [4.591, 7.168, 3.748], [4.604, 7.108, 0.238], [3.245, 2.516, 10.009], [2.942, 9.145, 1.215], [9.205, 6.131, 9.437], [1.02, 9.574, 3.428], [0.258, 2.654, 0.29], [3.912, 4.547, 3.551], [0.699, 3.701, 8.441], [9.939, 9.303, 5.996], [5.662, 3.579, 7.799], [3.157, 5.975, 7.075], [1.875, 2.915, 3.8], [7.141, 7.967, 2.167], [1.166, 0.618, 5.41], [8.121, 0.041, 1.132], [5.137, 10.151, 0.263], [10.798, 6.278, 7.234], [2.293, 8.704, 5.943], [9.176, 1.311, 5.141], [8.934, 3.458, 9.918], [3.355, 8.903, 8.75], [0.412, 5.312, 10.809], [8.956, 2.722, 1.779], [1.798, 5.678, 4.729], [8.147, 8.357, 7.425], [10.175, 0.965, 7.63], [6.329, 5.423, 9.645], [1.396, 7.938, 10.537], [6.08, 9.887, 8.838], [5.85, 2.559, 5.074], [8.412, 5.438, 1.363], [0.534, 10.62, 0.247], [5.772, 1.732, 9.912], [6.927, 10.199, 4.688], [10.364, 7.014, 4.397], [1.783, 6.738, 2.299], [2.874, 3.062, 6.827], [7.005, 7.903, 10.47], [5.072, 8.731, 5.814], [8.129, 5.541, 6.894], [4.942, 9.914, 2.887], [2.82, 5.321, 9.658], [9.932, 8.075, 1.575], [3.367, 0.729, 1.603], [10.794, 1.046, 2.957], [3.652, 0.859, 4.436], [4.74, 0.463, 6.856], [5.285, 7.248, 8.225], [5.792, 1.922, 2.3], [8.282, 2.893, 7.163], [7.912, 0.264, 7.278], [8.818, 10.193, 9.802], [6.267, 5.419, 2.875], [5.995, 3.949, 0.668], [5.52, 5.318, 5.47], [2.708, 4.179, 1.139], [7.722, 7.352, 4.659], [0.111, 8.982, 8.496]], "Si": [[4.082, 10.204, 1.526], [8.876, 1.449, 6.723], [5.066, 5.639, 3.938]], "Sn": [[9.887, 4.212, 0.693], [3.747, 7.828, 6.998], [6.966, 4.02, 5.965], [1.667, 3.735, 10.277], [9.241, 7.272, 6.026], [6.127, 8.48, 3.892], [9.455, 9.92, 7.94], [1.838, 4.739, 2.933], [5.051, 8.561, 9.904]]}}, "structure_relaxed_by_dft": {"cubic_cell_side_angstrom": 10.97, "positions_angstrom": {"In": [[4.238, 1.829, 8.274], [3.763, 2.952, 4.952], [0.051, 6.991, 9.303], [7.124, 3.494, 2.496], [6.325, 10.024, 6.786], [1.431, 7.655, 4.283], [8.354, 8.967, 0.688], [0.853, 8.864, 1.426], [6.944, 0.131, 10.307], [0.995, 1.96, 7.086], [2.925, 10.693, 6.125], [10.018, 0.999, 0.922], [1.913, 0.891, 3.192], [10.117, 3.008, 3.997], [5.728, 0.715, 3.937], [4.375, 2.571, 0.852], [6.39, 6.145, 0.8], [1.404, 4.913, 6.589], [9.651, 4.422, 8.078], [2.667, 6.493, 0.422], [6.896, 3.451, 9.731], [8.868, 6.717, 2.935], [1.646, 9.969, 9.527], [7.434, 6.835, 8.642], [4.516, 5.193, 8.476], [10.446, 10.623, 4.547]], "O": [[2.236, 0.511, 8.113], [10.79, 4.511, 2.613], [10.849, 3.497, 5.99], [8.211, 3.982, 4.309], [4.568, 7.167, 3.746], [4.596, 7.104, 0.234], [3.252, 2.509, 9.999], [2.933, 9.143, 1.199], [9.201, 6.114, 9.428], [1.027, 9.57, 3.435], [0.262, 2.645, 0.287], [3.908, 4.536, 3.541], [0.71, 3.696, 8.436], [9.925, 9.298, 5.992], [5.663, 3.568, 7.776], [3.141, 5.977, 7.079], [1.852, 2.913, 3.804], [7.124, 7.95, 2.165], [1.158, 0.616, 5.41], [8.112, 0.034, 1.145], [5.133, 10.143, 0.259], [10.792, 6.281, 7.226], [2.287, 8.692, 5.941], [9.165, 1.316, 5.136], [8.936, 3.441, 9.904], [3.349, 8.888, 8.746], [0.412, 5.307, 10.792], [8.939, 2.715, 1.769], [1.802, 5.672, 4.727], [8.142, 8.359, 7.434], [10.171, 0.974, 7.627], [6.32, 5.411, 9.631], [1.389, 7.929, 10.526], [6.065, 9.896, 8.826], [5.863, 2.579, 5.035], [8.4, 5.435, 1.349], [0.523, 10.602, 0.252], [5.769, 1.728, 9.903], [6.941, 10.187, 4.678], [10.352, 6.997, 4.401], [1.775, 6.738, 2.295], [2.88, 3.064, 6.824], [7.0, 7.897, 10.459], [5.06, 8.733, 5.799], [8.119, 5.545, 6.884], [4.937, 9.908, 2.884], [2.83, 5.309, 9.652], [9.918, 8.067, 1.609], [3.357, 0.734, 1.598], [10.78, 1.046, 2.951], [3.649, 0.862, 4.425], [4.749, 0.47, 6.828], [5.291, 7.245, 8.205], [5.786, 1.908, 2.292], [8.273, 2.899, 7.159], [7.906, 0.27, 7.28], [8.815, 10.185, 9.8], [6.264, 5.416, 2.88], [5.988, 3.945, 0.672], [5.508, 5.322, 5.472], [2.704, 4.167, 1.143], [7.71, 7.357, 4.666], [0.12, 8.981, 8.485]], "Si": [[4.078, 10.199, 1.522], [8.87, 1.455, 6.72], [5.051, 5.638, 3.935]], "Sn": [[9.877, 4.207, 0.686], [3.75, 7.822, 6.988], [6.965, 4.028, 5.957], [1.671, 3.728, 10.27], [9.229, 7.275, 6.026], [6.118, 8.473, 3.885], [9.453, 9.92, 7.94], [1.832, 4.736, 2.93], [5.051, 8.556, 9.89]]}}, "run_times": ["r²SCAN response to a field in our DFT code, 4 runs (101 to 104 atoms): 27 to 31 s each on one H100."]}